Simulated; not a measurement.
{"formula": "CaBe2Ge2", "space_group": "P4/nmm", "property": "relaxed structure and formation energy", "method": {"name": "r²SCAN", "program": "dft", "known_error": "On alloys and other crystals with few anions or none in our tests, it missed measured formation enthalpies by 0.05 eV per atom and volumes by 1.5% on average. Its competing phases and elements may have used one too. Put on one zero, their energies agreed within 0.13 meV per atom in nine of ten, but about one magnetic run in fifty ended in another state."}, "notes": ["The hull is built from a list of measured and predicted phases of these elements, in the same method. Most of those were relaxed by a learned potential and then loosely by DFT, which in a few left the potential's cell as it was.", "The states at the Fermi level are averaged over about 0.1 eV.", "A label such as Be1 counts that element's sites, in the structure's order.", "The formation energy is relative to fcc Ca, hcp Be and diamond Ge."], "structure": {"origin_choice": 2, "cell": {"a": 4.01, "c": 9.846}, "sites": [["Ca", "2c", 0.25, 0.25, 0.2453], ["Be", "2a", 0.75, 0.25, 0], ["Be", "2c", 0.25, 0.25, 0.6352], ["Ge", "2b", 0.75, 0.25, 0.5], ["Ge", "2c", 0.25, 0.25, 0.8677]], "relaxed_in": "r²SCAN", "before_relaxation": {"source": "a measured one from the Crystallography Open Database", "space_group": "P4/nmm", "origin_choice": 2, "cell": {"a": 4.02, "c": 9.92}, "sites": [["Ca", "2c", 0.25, 0.25, 0.249], ["Be", "2a", 0.75, 0.25, 0], ["Be", "2c", 0.25, 0.25, 0.608], ["Ge", "2b", 0.75, 0.25, 0.5], ["Ge", "2c", 0.25, 0.25, 0.868]]}}, "values": {"formation_energy_eV_per_atom": -0.308, "energy_above_hull_meV_per_atom": 28, "cohesive_energy_eV_per_atom": 3.8, "band_gap_eV": 0.0, "states_at_fermi_level_per_eV_per_atom": 0.14, "unenhanced_sommerfeld_coefficient_mJ_per_K2_per_mol_of_atoms": 0.32, "density_g_per_cm3": 4.27, "volume_Å3_per_atom": 15.83, "magnetic_order": "none", "dimensions_of_bonding": 3, "is_polar": false, "nearest_neighbours_Å": {"Be–Ge": 2.29, "Ca–Ge": 3.05}, "neighbours": {"Ca": "8 Ge (4 at 3.05 and 4 at 3.21 Å) and 8 Be (4 at 3.07 and 4 at 3.14 Å) [1 more Ge at 3.72 Å]", "Be1": "4 Ge at 2.39 Å, 4 Be at 2.84 Å and 4 Ca at 3.14 Å", "Be2": "5 Ge (1 at 2.29 and 4 at 2.41 Å) and 4 Ca at 3.07 Å", "Ge1": "4 Be at 2.41 Å, 4 Ge at 2.84 Å and 4 Ca at 3.21 Å [distorted cuboctahedron]", "Ge2": "5 Be (1 at 2.29 and 4 at 2.39 Å) and 4 Ca at 3.05 Å"}, "lowest_mixture_of_other_formulas": [{"formula": "CaGe2", "space_group": "R-3m", "share_of_atoms": 0.6, "formation_energy_eV_per_atom": -0.56, "structure_is_from": "the Materials Project"}, {"formula": "Be", "share_of_atoms": 0.4}], "energy_above_that_mixture_meV_per_atom": 28}, "measured": ["Measured at an unlisted temperature: a = 4.020 Å and c = 9.920 Å (Zeitschrift für Naturforschung B 27, 1155, 1972; COD 7222659). The relaxed volume is 1.2% smaller. In the measured cell, the relaxed fractional coordinates put every atom within 0.27 Å of its measured place. One Ge atom's 4 nearest Be in the measured crystal lie at a mean of 2.28 Å, and in the relaxed one the same atoms lie at a mean of 2.41 Å. Either the calculation or the measurement may be at fault, since published coordinates are often much less sure than the cell.", "Measured: density 4.21 g/cm³ (CaBe2Ge2 type, X-ray diffraction).", "Measured: volume 16.03 Å³/atom (diffraction)."], "notes_on_the_results": {"notes": ["DFT reaches this structure both by itself and after a learned potential has taken the relaxation's first steps. No distortion of lower symmetry was looked for, except any that an order of spins or orbitals brings, so the crystal may be unstable against one.", "Another structure of this formula, one built by analogy with a form of CaZn₂Ge₂, in space group I4/mmm, lies 17 meV per atom above the crystal.", "The relaxed crystal is itself among the listed phases, one from the Materials Project, and the Materials Project or the COD lists a sample in its space group.", "No moments survive from a start with parallel spins.", "Its electrons could fill whole bands, but these overlap the next by at least 1.15 eV."]}, "run_times": {"relaxation_and_ground_state": ["r²SCAN single point, 5 runs (10 atoms): from 10 s (196 k-points, light settings) to 19 s (576 k-points) on 4 vCPUs (AMD EPYC), summing to 66 s.", "r²SCAN relaxation, 2 runs (10 atoms, 5 steps): 7 s (256 k-points) and 13 s (576 k-points) on 16 vCPUs (AMD EPYC).", "r²SCAN relaxation (10 atoms, 100 k-points, 6 steps): 16 s on 4 vCPUs (AMD EPYC).", "r²SCAN single point with band energies (10 atoms, 294 k-points, bands at 148 k-points): 9 s on 16 vCPUs (AMD EPYC).", "Together these used 13 vCPU-minutes."]}}